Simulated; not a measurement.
{"formula": "C4H14F4N2O2V", "space_group": "P-1", "property": "band gap and magnetic moments under pressure", "method": {"name": "r²SCAN+rVV10, from cells of slightly less and more volume with the shape and atoms relaxed, at 0 K", "program": "dft", "known_error": "In our tests of r²SCAN on nine mostly stiff crystals without moments, the gap's dE/d ln V was on average 1.0 eV from the measured one and its dE/dP 7 meV per GPa, though a soft crystal's error per GPa can be many times that, and those tests say nothing of a magnet's slopes."}, "notes": ["Its molecules, chains or layers are only weakly bound to one another, so the modulus, and any slope per GPa, is rough.", "The remaining notes are on the crystal's structure and ground state.", "Without a U, the gap in r²SCAN+rVV10 of a compound with moments on an open d shell can be several times too narrow.", "r²SCAN+rVV10 can choose the wrong magnetic order, or give one to a crystal that really has none."], "caution": "The crystal's structure or ground state is in some doubt; see the notes after the results.", "values": {"gap_slope_with_pressure_meV_per_GPa": -40.6, "gap_slope_with_log_volume_eV": 1.15, "least_direct_gap_slope_with_log_volume_eV": null, "log_moment_slope_with_log_volume": null, "hydrostatic_bulk_modulus_GPa": 28.4}, "structure": {"cell": {"a": 5.568, "b": 8.104, "c": 9.507, "alpha": 97.62, "beta": 99.17, "gamma": 103.74}, "sites": [["N", "2i", 0.0356, 0.2242, 0.4146], ["N", "2i", 0.072, 0.7467, 0.8853], ["H", "2i", 0.0177, 0.4688, 0.3719], ["H", "2i", 0.0495, 0.3711, 0.1109], ["H", "2i", 0.0572, 0.9932, 0.8482], ["H", "2i", 0.0875, 0.8937, 0.5832], ["H", "2i", 0.0795, 0.2845, 0.7955], ["H", "2i", 0.1416, 0.2762, 0.5174], ["H", "2i", 0.1811, 0.7986, 0.9894], ["H", "2i", 0.2086, 0.1243, 0.0923], ["H", "2i", 0.2441, 0.6466, 0.5636], ["H", "2i", 0.2718, 0.3891, 0.9371], ["H", "2i", 0.3094, 0.1044, 0.3566], ["H", "2i", 0.3534, 0.6339, 0.8268], ["H", "2i", 0.3506, 0.3234, 0.3304], ["H", "2i", 0.3836, 0.852, 0.8013], ["V", "2i", 0.4439, 0.7348, 0.2549], ["C", "2i", 0.0755, 0.1331, 0.1634], ["C", "2i", 0.1132, 0.6572, 0.6356], ["C", "2i", 0.2146, 0.1981, 0.3183], ["C", "2i", 0.2527, 0.725, 0.7895], ["O", "2i", 0.1966, 0.7352, 0.3252], ["O", "2i", 0.2316, 0.2846, 0.8645], ["F", "2i", 0.2821, 0.5417, 0.0939], ["F", "2i", 0.2982, 0.0815, 0.624], ["F", "2i", 0.4019, 0.8889, 0.1219], ["F", "2i", 0.4126, 0.4133, 0.6388]], "relaxed_in": "r²SCAN+rVV10", "starting_structure": "a measured one from the Crystallography Open Database"}, "ground_state": {"method": "r²SCAN+rVV10", "program": "dft", "energy_above_hull_meV_per_atom": 85, "band_gap_eV": 1.79, "magnetic_order": "ferromagnetic", "kind_of_order_is_decided_in_this_method": false}, "notes_on_the_results": {"notes": ["With 2% less and more volume (steps of 0.02 in ln V), and the shape and atoms relaxed, in the same magnetic order, the pressure changes by +0.61 and −0.52 GPa, which is a bulk modulus of 28.4 GPa. Each 1% of volume changes a by 0.38%, b by 0.35% and c by 0.45%, and the angles too.", "The r²SCAN+rVV10 gap changes by −24 meV when squeezed and by +22 meV when stretched, so dE/d ln V is 1.15 eV and dE/dP is −40.6 meV per GPa.", "The least direct gap is given no slope, since the cell folds the bands of a smaller one.", "The moments are too weak for a slope, at 0.048 μB per atom. From the squeezed cell to the stretched one, the integral of the spin density's size is 0.048, 0.048 and 0.048 μB per atom.", "The remaining notes are on the crystal's structure and ground state.", "Its volume ends 6% smaller than in the measured structure from which it began. The calculation leaves out thermal and zero-point expansion.", "The magnetic order is undecided, since the lowest states are too close to rank with confidence."]}, "run_times": {"this_property": ["r²SCAN+rVV10 relaxation in a fixed cell, 11 runs (54 atoms, 112 k-points, spin-polarised): from 96 s (1 step) to 6.5 min (7 steps) on 16 vCPUs (Intel Xeon), summing to 34 min.", "r²SCAN+rVV10 single point with band energies, 3 runs (54 atoms, 112 k-points, spin-polarised): from 33 s (bands at 49 k-points) to 66 s (bands at 45 k-points) on 16 vCPUs, summing to 2.7 min.", "Together these used 9.8 vCPU-hours."]}}